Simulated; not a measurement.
{"film": "Ir", "face": "Ir(211)", "precursor": "IrF6", "co_reactants": ["N2H4"], "about": "A calculated cycle of thermal atomic layer deposition (ALD), in growth on one face of the film itself, so it says nothing of nucleation on another material. Its values are calculated, and use a measurement only where they say so. The precursor and the process may never have been tried, and volatility wasn't calculated. * marks an adsorbed species, (g) a gas and (s) a solid. Formulas show which atoms are joined, and no multiple bonds.", "caveat": "In rev-vdW-DF2's tests of this slab with Cl, CO and an adatom, a finer k-mesh than the energies' moved an energy of adsorption by up to 0.008 eV (0.4%), a wider cell (where the site was the same) by 0.009 eV (0.5%), and more held layers by 0.02 eV (1.2%), where the percentages are of those energies' mean size.", "series": ["Thermal ALD on Ir(211) with N2H4, in which the metal's precursor changes", "Thermal ALD on Ir(211) from IrF6, in which the co-reactant changes", "Thermal ALD from IrF6 and N2H4, in which the film or its face changes"], "conditions": "IrF6 at 10 Pa for 2 s, then N2H4 at 100 Pa for 10 s, each followed by 5 s in vacuum.", "method": {"slab": "The slab was cut from the crystal at rev-vdW-DF2's lattice (a = 3.859 Å), and is 8.5 Å thick, with its lowest 50% of atoms held. It has (111) terraces three atoms wide, between (100) steps.", "dft": "Plane-wave PAW DFT in our DFT code. Each adsorbed fragment and each step was calculated alone on a slab about 11 to 14 Å wide. Learned potentials proposed poses and paths, and rev-vdW-DF2 gave the structures and the adsorbates' harmonic vibrations. r²SCAN+rVV10, optB88-vdW and RPBE are single points on those. optB88-vdW is close kin to rev-vdW-DF2, so their agreement shows little. RPBE has no dispersion, and can leave a molecule unbound on those structures, which acts as a false barrier to its landing, so its kinetics means little for bulky precursors.", "network": "The steps were listed by rule: the loss of each ligand, the scissions of small fragments, chosen transfers of H and of ligands, and the ways to volatile products. A step outside that list may be faster. A metal complex or silane that any of our cycles doses is taken only in the pose in which it lands, even where a step makes it on the face. Some have a form that is lower by 0.2 to about 2 eV, so such a step can be far too slow.", "rates": "Harmonic transition-state theory, on the adsorbates' own modes less a saddle's lowest, with those under 50 cm⁻¹ raised to that, and ideal gases with their full entropy. There's no tunnelling, and equivalent paths count once. Diffusion and a molecule's landing in its adsorbed state are assumed to have no barrier. An atom joins or leaves a solid, with no barrier, as a bare adatom. On a flat face a lone one usually lies well above the solid, so the last ligand may leave more easily at a real step or island. A metal atom can also do so with one of the face's O, as at a kink, and in a further run with one halogen. Either can give etching, which may or may not be real. Where DFT's layers of a compound film's own elements, or of Al or Zn, gather into islands, atoms also pass straight between those and the solids, which can speed etching as well as growth, though a step's values are a lone adatom's. Other atoms first have to leave theirs.", "simulation": "Our own mean-field rate equations, with 15 sites a nm² and nothing fitted to measurements, ran from the clean face for up to 100 cycles. Residues can go on building up for thousands, so even a growth that isn't marked as still changing may later fall, or stop. By-products never return, one with a metal, Si or B but no C or H leaves no faster than its vapour pressure in that functional allows (where it isn't also a reactant, and the calculated solids and 100 Pa of O2 can make it up; RPBE's is often many powers of ten above the others', and can give false etching), and the face keeps its structure. In a cycle, residues stay on top and block the face, and a solid that their chemical potentials favour is only noted. The precursor was also run by itself, on the steps that all its cycles on this face share, and once more with its metal's carbides, nitrides, oxides and phosphides free to grow and one atomic layer of the film within reach. Any carbon of its own can also become graphite, with no barrier, in a third such run, and in no other. In those three its own O, and its N except on a nitride, are crowded as its other fragments are. No other solid has a surface of its own, so the model can miss the growth of an oxide that ends a real window. The cycles ended sooner only where they repeated exactly, or were very slow to integrate. Any others are marked as still changing if their deposit varied by over 5% plus 0.005 atoms a nm² in the last 30, unless they swing. A swing's mean can depend on the time steps. Bare foreign adatoms that are under 1e-20 a site name no solid, unless the face also holds islands of them, or bare carbon chains.", "crowding": "A fragment's binding weakens as in DFT's layers of it, or of one with the same two or more atoms other than H, and steeply beyond the densest, which a small cell can make too sharp for a large ligand. Any other, and NH3, is raised by the layer's spreading pressure times its van der Waals footprint, and if it's volatile by at most its binding. Any attraction in DFT's layers is left out, unless single atoms gather into islands. A gas with a calculated vapour pressure counts as volatile above 1e-4 Pa, a sharp switch that can itself start or stop the growth. Only this cycle's own layers lend their curves, so another cycle on this face may crowd the same fragment differently. A molecule that may lie on top of the layer takes almost no room, so one that evaporates slowly can pile up past a layer. A metal complex's saddle is raised as its reactants are, and any other by the mean of its two sides. There are no hydrogen bonds between unlike species, so NH3 and H2O are hindered too much. In 5678 of our rev-vdW-DF2 calculations of a fragment or a saddle in a layer of another, made after this rule was chosen, the mean rise was 0.52 eV, and 0.80 eV by this rule, whose mean error was 0.50 eV (77% of the rises' mean size). 40% of those layers were of O, CO, Cl or F, and 75% on pure metals. A full layer can jam, since a step's products need their whole size in it, which can give a false lack of growth. Growth can be very sensitive to those sizes: making one residue 7% smaller cut one cycle's a hundredfold, and giving fragments that differ only in H their own sizes, in place of one, moved some onsets by over 200 K, in several functionals alike. The model also assumes that H crowds only H, that bare metal atoms crowd only each other, that a co-reactant's own O, N, halogen, Si, B, Al or Zn species crowd only each other (but for O beside a halide or oxide precursor), and that all the rest crowd each other. In DFT's layers those groups do crowd each other. The assumption stands in for a real layer's defects and for reactions on top of it, so the groups' amounts can add up to more than a real face holds. One further run has a single group."}, "checks_against_measurements": ["This model missed our pass mark against published processes (70% of each outcome right, and temperatures within 50 K, better than guessing their median and 75% in order). So did an earlier version, whose cases guided its changes. It ran at its own doses, on flat faces, and is fitted to no case, but wasn't built blind to any. Growth counted, self-limited or not, at any temperature that the paper tried, unless one foreign solid stayed favoured. The figures are rev-vdW-DF2's. Its new cases are too few for a pass. Of 6 processes that grew the metal, it grew it in 3, but all of those are just old cases with one more dose. In 6 that grew an oxide or a nitride, it grew no metal, but nothing else either. For 7 precursors, its temperatures of decomposition were a mean 219 K from the published ones (42% of the absolute temperature; +162 K with its sign), or 120 K (23%; +40 K) if their carbon can become graphite, against 85 K for guessing their median. Many of the published ones are only upper bounds, and one is disputed. On the old cases, which are no test of the changes, it grew the metal in 19 of the 24 that did (RPBE in 4, and rev-vdW-DF2 in 2 if every adsorbate crowds every other), and wrongly in 3 of the 11 that didn't. It was off by 78 K (16%; +58 K) in 18 lowest reported temperatures of growth, against 47 K for guessing, and by 267 K (50%; +255 K) in 8 of decomposition, or 126 K (24%; +37 K) with graphite, against 86 K. Temperatures outside 50 to 650 °C count as those ends, and without graphite 9 of the 15 precursors didn't decompose below 650 °C. Most of the processes that grew the metal burn the ligands of Ru, Rh or Ir, and none confirms the model's growth from a chloride, or of a silicide or an aluminide.", "Against the tabulated enthalpies of 26 whole reactions of 12 precursors (halides, carbonyls and RuO₄), for each molecule of precursor, the mean absolute error was 1.57 eV (47% of the mean size) in rev-vdW-DF2, 1.59 (47%) in r²SCAN+rVV10, 1.94 (57%) in optB88-vdW and 1.76 (52%) in RPBE. Every one was too far uphill in every method, so the methods' spread doesn't show this error. VASP repeated three of them in all but RPBE, and was a further 0.05 to 0.36 eV uphill (2% to 13% of the error). In rev-vdW-DF2, 93 differences between them of over 0.3 eV (5.1 on average) were 15% off, and 95% had the right sign. So rev-vdW-DF2 missed our pass mark (0.5 eV and 15%). For 3 that burn two precursors' ligands, the mean absolute error was 5.53 eV (8.9% of the mean size) in rev-vdW-DF2, 4.46 (7.1%) in r²SCAN+rVV10, 5.67 (9.1%) in optB88-vdW and 4.88 (7.8%) in RPBE. So rev-vdW-DF2 missed our pass mark (the same).", "Against 15 barriers of small molecules on Ru, Rh, Ir and NiAl, derived from measurements (three are those of functionals that match molecular beams, one of them RPBE), the mean absolute error was 0.41 eV (46% of the mean size) in rev-vdW-DF2, 0.50 (55%) in r²SCAN+rVV10, 0.35 (39%) in optB88-vdW and 0.16 (18%) in RPBE. On average rev-vdW-DF2 put the 7 from the gas 0.56 eV (77%) too low, the 5 splittings on the surface 0.29 eV (31%) too low and the 3 recombinations 0.28 eV (22%) too high. In rev-vdW-DF2, 29 differences between them of over 0.2 eV (0.87 on average) were 58% off, and 86% had the right sign. So rev-vdW-DF2 missed our pass mark (0.2 eV and 25%, with differences under 50% off and 85% right in sign). RPBE met it. Trends between faces are barely tested. No measured case had a halogen, a precursor or a large ligand, or was on Mo or a silicide.", "Against 9 binding energies of H, O and small molecules on Ru, Rh and Ir, derived from measurements, the mean absolute error was 0.33 eV (29% of the mean size) in rev-vdW-DF2, 0.49 (43%) in r²SCAN+rVV10, 0.33 (29%) in optB88-vdW and 0.29 (25%) in RPBE. In rev-vdW-DF2, all of them were too strong. RPBE's error is mostly that of NH₃ and two alkanes, which it binds too weakly or not at all. In rev-vdW-DF2, 7 differences between them of over 0.2 eV (0.61 on average) were 25% off, and 100% had the right sign. So rev-vdW-DF2 missed our pass mark (0.2 eV and 25%, with differences under 50% off and 85% right in sign). Trends between faces are barely tested. No measured case had a halogen, a precursor or a large ligand, or was on Mo or a compound."], "this_network": {"fragments": 22, "steps": {"with a saddle": 27, "with no saddle on their lowest proposed path": 3, "with an estimated top": 1, "dropped, since a fragment of theirs falls apart by itself": 1}, "layers": 6}, "how_steps_are_given": "Each functional's list is the reaction energy and the barrier (electronic, in eV), and log10 of the rate constant per second at 200, 300 and 400 °C. All are for the bare face, and count from reactants that lie apart, so crowding changes them. A rate is the constant times each reactant's coverage, and a landing's is for one site at its dose's pressure. The bonds and the prefactor are rev-vdW-DF2's, and the prefactor goes with the electronic barrier at 300 °C. The lists of fastest steps rank only scissions, chosen transfers and desorption, and not additions or most other reverse steps, which may be faster.", "cycle": {"simulation": "rev-vdW-DF2's at 100 °C", "outcome": "self-limited growth", "its last cycle's balance for each Ir atom, to two figures, without traces but with side reactions, which an endless supply of gas can make huge": "17 IrF6(g) + 18 N2H4(g) → Ir(s) + 16 IrF4(g) + 0.99 NHNH(g) + 16 H2(g) + 17 N2(g) + 0.07 NH3(g) + 38 HF(g)", "doubt": "For its gases to leave at 100 °C, the model's crowding has to weaken their binding: IrF4's by at least 1.9 eV and NHNH's by at least 1.6 eV. On a real face they may stay, or react in another way.", "route": "One closed route along that cycle's net flows, for one unit of Ir. Others run beside it, so its net reaction needn't be the balance.", "net": {"reaction": "IrF6(g) + 3/2 N2H4(g) → Ir(s) + 3/2 N2(g) + 6 HF(g)", "electronic energy, and free energy at 200, 300 and 400 °C with each gas at 1 bar, in eV": {"rev-vdW-DF2": [-6.31, -10.02, -10.71, -11.42], "r²SCAN+rVV10": [-5.99, -9.7, -10.4, -11.1], "optB88-vdW": [-6.1, -9.81, -10.5, -11.21], "RPBE": [-6.57, -10.28, -10.97, -11.68]}, "agreement": "The functionals agree on the sign at 300 °C, where they differ by up to 0.57 eV, or 5% of its mean size.", "by_other_methods": {"about": "Enthalpy at 298 K, partly from measurement. The gases and the solid's free atoms are in each method, in Gaussians, with rev-vdW-DF2's vibrations. The atoms condense by their elements' measured enthalpies of sublimation (CRC Handbook, 2000), and a compound forms from its elements in rev-vdW-DF2. It has no spin–orbit coupling, whose lowering of a heavy atom would put deposition further downhill. No rate or simulation uses it. Against the tabulated enthalpies of 12 reductions of gaseous halides and oxides by H₂, the mean absolute error was 0.46 eV (20% of the mean size) in ωB97M-V, 0.55 (23%) in ωB97M(2) and 0.35 (15%) in CCSD(T). So ωB97M-V missed our pass mark (0.5 eV and 15%). On the 26 reactions by which the slabs' methods were checked, the mean absolute error was 0.72 eV (21% of the mean size) in ωB97M-V, 0.85 (25%) in ωB97M(2) and 0.32 (9.4%) in CCSD(T). On the 3 that burn ligands, the mean absolute error was 1.68 eV (2.7% of the mean size) in ωB97M-V, 1.68 (2.7%) in ωB97M(2) and 0.32 (2.1%) in CCSD(T) (on the 1 that gave a value). No scored case had Rh or Ir.", "enthalpy_at_25_°C_eV": {"CCSD(T)": -9.38, "ωB97M-V": -8.62, "ωB97M(2)": -8.46}}}, "doses": [{"dose": "IrF6", "sum": "IrF6(g) + 3/2 NHNH* + 3/2 H* → IrF* + 3/2 N2(g) + 9/2 HF(g) + 1/2 F*", "steps": [{"step": "IrF6(g) → IrF6*", "rev-vdW-DF2": [-2.92, 0.0, 3.7, 3.6, 3.6], "r²SCAN+rVV10": [-3.47, 0.0, 3.7, 3.6, 3.6], "optB88-vdW": [-3.07, 0.0, 3.7, 3.6, 3.6], "RPBE": [-1.76, 0.0, 3.7, 3.6, 3.6]}, {"step": "IrF6* → IrF5* + F*", "rev-vdW-DF2": [-1.56, 0.0, 12.4, 12.4, 12.4], "r²SCAN+rVV10": [-1.84, 0.0, 12.8, 12.7, 12.7], "optB88-vdW": [-1.53, 0.0, 12.5, 12.4, 12.4], "RPBE": [-1.09, 0.03, 12.0, 12.1, 12.1], "bonds_at_the_saddle": "Ir–F 2.19 Å", "log10_prefactor": 12.4}, {"step": "IrF5* → IrF4* + F*", "rev-vdW-DF2": [-0.74, 0.13, 11.6, 11.8, 12.0], "r²SCAN+rVV10": [-0.54, 0.23, 10.6, 11.0, 11.3], "optB88-vdW": [-0.77, 0.13, 11.7, 11.9, 12.1], "RPBE": [-1.2, 0.16, 11.3, 11.6, 11.8], "bonds_at_the_saddle": "Ir–F 2.46 Å", "log10_prefactor": 13.0}, {"step": "IrF4* → IrF3* + F*", "note": "Its lowest proposed path had no saddle. Any further barrier is the height of a pose on that path over the lowest one.", "rev-vdW-DF2": [-0.87, 0.0, 13.0, 13.1, 13.1], "r²SCAN+rVV10": [-1.01, 0.0, 13.0, 13.1, 13.1], "optB88-vdW": [-0.76, 0.0, 13.0, 13.1, 13.1], "RPBE": [-0.46, 0.07, 11.7, 11.8, 11.9], "log10_prefactor": 13.1}, {"step": "IrF3* → IrF2* + F*", "note": "Its lowest proposed path had no saddle. Any further barrier is the height of a pose on that path over the lowest one.", "rev-vdW-DF2": [-1.14, 0.0, 13.0, 13.1, 13.1], "r²SCAN+rVV10": [-1.22, 0.0, 13.0, 13.1, 13.1], "optB88-vdW": [-1.09, 0.0, 13.0, 13.1, 13.1], "RPBE": [-1.24, 0.0, 13.0, 13.1, 13.1], "log10_prefactor": 13.1}, {"step": "IrF2* → IrF* + F*", "note": "Its lowest proposed path had no saddle. Any further barrier is the height of a pose on that path over the lowest one.", "rev-vdW-DF2": [-0.81, 0.06, 12.8, 13.0, 13.1], "r²SCAN+rVV10": [-0.77, 0.19, 11.4, 11.8, 12.1], "optB88-vdW": [-0.79, 0.05, 12.9, 13.1, 13.1], "RPBE": [-0.89, 0.0, 13.0, 13.1, 13.1], "log10_prefactor": 13.5}, {"step": "NHNH* → NHN* + H*", "times": "3/2", "rev-vdW-DF2": [-0.1, 1.18, 2.5, 4.4, 5.7], "r²SCAN+rVV10": [-0.17, 1.19, 2.4, 4.3, 5.6], "optB88-vdW": [-0.09, 1.23, 2.0, 4.0, 5.4], "RPBE": [-0.13, 1.3, 1.2, 3.3, 4.8], "bonds_at_the_saddle": "N–H 1.37 Å", "log10_prefactor": 14.8}, {"step": "NHN* → N2* + H*", "times": "3/2", "rev-vdW-DF2": [-0.95, 0.82, 6.2, 7.4, 8.3], "r²SCAN+rVV10": [-1.09, 0.76, 6.8, 8.0, 8.8], "optB88-vdW": [-0.96, 0.89, 5.5, 6.9, 7.8], "RPBE": [-1.11, 0.96, 4.7, 6.2, 7.3], "bonds_at_the_saddle": "N–H 1.22 Å", "log10_prefactor": 14.7}, {"step": "N2* → N2(g)", "times": "3/2", "rev-vdW-DF2": [0.99, 0.99, 5.4, 7.0, 8.2], "r²SCAN+rVV10": [1.13, 1.13, 3.8, 5.8, 7.1], "optB88-vdW": [0.95, 0.95, 5.7, 7.3, 8.5], "RPBE": [0.62, 0.62, 9.3, 10.2, 10.9], "log10_prefactor": 15.7}, {"step": "F* + H* → HF*", "times": "9/2", "rev-vdW-DF2": [0.85, 1.17, 1.5, 3.6, 5.1], "r²SCAN+rVV10": [1.05, 1.37, -0.6, 1.9, 3.6], "optB88-vdW": [0.84, 1.18, 1.4, 3.5, 5.0], "RPBE": [0.73, 1.1, 2.2, 4.2, 5.6], "bonds_at_the_saddle": "F–H 1.25 Å", "log10_prefactor": 13.9}, {"step": "HF* → HF(g)", "times": "9/2", "rev-vdW-DF2": [0.28, 0.28, 11.3, 11.7, 12.0], "r²SCAN+rVV10": [0.39, 0.39, 10.1, 10.7, 11.1], "optB88-vdW": [0.29, 0.29, 11.2, 11.6, 11.9], "RPBE": [0.02, 0.02, 13.0, 13.1, 13.1], "log10_prefactor": 14.2}]}, {"dose": "N2H4", "sum": "IrF* + 3/2 N2H4(g) + 1/2 F* → Ir(s) + 3/2 NHNH* + 3/2 HF(g) + 3/2 H*", "steps": [{"step": "N2H4(g) → N2H4*", "times": "3/2", "rev-vdW-DF2": [-2.08, 0.0, 5.2, 5.1, 5.1], "r²SCAN+rVV10": [-2.34, 0.0, 5.2, 5.1, 5.1], "optB88-vdW": [-2.02, 0.0, 5.2, 5.1, 5.1], "RPBE": [-1.23, 0.0, 5.2, 5.1, 5.1]}, {"step": "IrF* → Ir* + F*", "rev-vdW-DF2": [0.41, 0.82, 3.8, 5.3, 6.3], "r²SCAN+rVV10": [0.34, 0.81, 3.9, 5.4, 6.4], "optB88-vdW": [0.38, 0.8, 4.0, 5.5, 6.5], "RPBE": [0.52, 0.88, 3.1, 4.8, 5.9], "bonds_at_the_saddle": "Ir–F 2.77 Å", "log10_prefactor": 12.5}, {"step": "N2H4* + F* → NH2NH* + HF*", "times": "3/2", "rev-vdW-DF2": [0.32, 0.32, 10.4, 10.7, 11.0], "r²SCAN+rVV10": [0.41, 0.41, 9.1, 9.6, 10.0], "optB88-vdW": [0.37, 0.37, 10.5, 10.9, 11.1], "RPBE": [0.34, 0.34, 10.6, 10.9, 11.1], "bonds_at_the_saddle": "N–H 1.42 Å, H–F 1.07 Å", "log10_prefactor": 13.6}, {"step": "NH2NH* → NHNH* + H*", "times": "3/2", "rev-vdW-DF2": [-0.61, 0.73, 7.9, 8.9, 9.6], "r²SCAN+rVV10": [-0.63, 0.8, 7.1, 8.3, 9.1], "optB88-vdW": [-0.6, 0.77, 7.4, 8.5, 9.3], "RPBE": [-0.76, 0.7, 8.1, 9.1, 9.8], "bonds_at_the_saddle": "N–H 1.41 Å", "log10_prefactor": 15.3}, {"step": "HF* → HF(g)", "times": "3/2", "values": "as above"}, {"step": "Ir* → Ir(s)", "reaction_energy_eV": {"rev-vdW-DF2": -0.52, "r²SCAN+rVV10": -0.51, "optB88-vdW": -0.49, "RPBE": -0.47}}]}]}, "competing_reactions": {"fastest_steps_of_each_reactant_and_ligand": {"IrF6*": [{"step": "IrF6* → IrF5* + F*", "values": "as above"}, {"step": "IrF6* + H* → IrF5* + HF*", "note": "Its top isn't a converged saddle, but is held where a learned potential's was.", "rev-vdW-DF2": [-0.71, 4.1, 5.9, 7.3], "r²SCAN+rVV10": [-0.79, 1.19, 2.8, 4.8, 6.3], "optB88-vdW": [-0.68, 1.09, 3.8, 5.7, 7.1], "RPBE": [-0.37, 1.34, 1.1, 3.5, 5.1], "log10_prefactor": 15.3}, {"step": "IrF6* → IrF6(g)", "rev-vdW-DF2": [2.92, 2.92, -14.2, -8.9, -5.2], "r²SCAN+rVV10": [3.47, 3.47, -20.0, -13.7, -9.3], "optB88-vdW": [3.07, 3.07, -15.7, -10.2, -6.3], "RPBE": [1.76, 1.76, -1.8, 1.3, 3.5], "log10_prefactor": 16.8}], "N2H4*": [{"step": "N2H4* → 2 NH2*", "rev-vdW-DF2": [-2.42, 0.19, 12.2, 12.4, 12.6], "r²SCAN+rVV10": [-2.56, 0.28, 11.3, 11.7, 12.0], "optB88-vdW": [-2.44, 0.16, 12.6, 12.8, 12.9], "RPBE": [-2.45, 0.14, 12.8, 12.9, 13.1], "bonds_at_the_saddle": "N–N 1.78 Å", "log10_prefactor": 14.1}, {"step": "N2H4* + F* → NH2NH* + HF*", "values": "as above"}, {"step": "N2H4* → NH2NH* + H*", "rev-vdW-DF2": [-0.53, 0.66, 7.7, 8.6, 9.3], "r²SCAN+rVV10": [-0.63, 0.7, 7.3, 8.3, 9.0], "optB88-vdW": [-0.48, 0.7, 7.3, 8.3, 9.0], "RPBE": [-0.38, 0.75, 6.7, 7.8, 8.6], "bonds_at_the_saddle": "N–H 1.50 Å", "log10_prefactor": 14.4}, {"step": "N2H4* → N2H4(g)", "rev-vdW-DF2": [2.08, 2.08, -4.2, -0.5, 2.0], "r²SCAN+rVV10": [2.34, 2.34, -6.9, -2.8, 0.1], "optB88-vdW": [2.02, 2.02, -3.5, 0.1, 2.5], "RPBE": [1.23, 1.23, 4.9, 7.0, 8.4], "log10_prefactor": 17.8}]}, "the_precursor_alone": {"about": "One dose and purge of the precursor on the clean face at 400 °C, in rev-vdW-DF2's simulation.", "gases_given_off_less_taken_up_per_nm2": {"IrF4(g)": 55000, "IrF6(g)": -37000, "IrF5(g)": 0.52}, "left_on_each_nm2": {"F*": 6.5, "IrF*": 1.5, "IrF2*": 0.18}, "doubt": "For its gases to leave at 400 °C, the model's crowding has to weaken their binding: IrF5's by at least 1.7 eV. On a real face they may stay, or react in another way.", "one_of_its_routes": "1/2 Ir(s) + IrF6(g) → 3/2 IrF4(g)", "steps": [{"step": "IrF6(g) → IrF6*", "values": "as above"}, {"step": "IrF6* → IrF5* + F*", "values": "as above"}, {"step": "IrF5* → IrF4* + F*", "values": "as above"}, {"step": "IrF4* → IrF4(g)", "times": "3/2", "rev-vdW-DF2": [3.29, 3.29, -17.4, -11.4, -7.3], "r²SCAN+rVV10": [3.53, 3.53, -19.9, -13.5, -9.0], "optB88-vdW": [3.38, 3.38, -18.3, -12.2, -7.9], "RPBE": [2.24, 2.24, -6.2, -2.2, 0.6], "log10_prefactor": 17.6}, {"step": "Ir(s) → Ir*", "times": "1/2", "reaction_energy_eV": {"rev-vdW-DF2": 0.52, "r²SCAN+rVV10": 0.51, "optB88-vdW": 0.49, "RPBE": 0.47}}, {"step": "Ir* + F* → IrF*", "times": "1/2", "rev-vdW-DF2": [-0.41, 0.42, 8.4, 9.2, 9.7], "r²SCAN+rVV10": [-0.34, 0.47, 7.8, 8.7, 9.3], "optB88-vdW": [-0.38, 0.41, 8.4, 9.2, 9.7], "RPBE": [-0.52, 0.36, 8.9, 9.6, 10.1], "bonds_at_the_saddle": "Ir–F 2.77 Å", "log10_prefactor": 12.8}, {"step": "IrF* + F* → IrF2*", "times": "1/2", "note": "Its lowest proposed path had no saddle. Any further barrier is the height of a pose on that path over the lowest one.", "rev-vdW-DF2": [0.81, 0.87, 3.9, 5.6, 6.8], "r²SCAN+rVV10": [0.77, 0.97, 2.9, 4.8, 6.1], "optB88-vdW": [0.79, 0.84, 4.2, 5.8, 6.9], "RPBE": [0.89, 0.89, 3.3, 5.0, 6.3], "log10_prefactor": 13.3}, {"step": "IrF2* + F* → IrF3*", "times": "1/2", "note": "Its lowest proposed path had no saddle. Any further barrier is the height of a pose on that path over the lowest one.", "rev-vdW-DF2": [1.14, 1.14, 0.5, 2.7, 4.3], "r²SCAN+rVV10": [1.22, 1.22, -0.4, 2.0, 3.6], "optB88-vdW": [1.09, 1.09, 1.1, 3.2, 4.7], "RPBE": [1.24, 1.24, -0.6, 1.8, 3.5], "log10_prefactor": 12.7}, {"step": "IrF3* + F* → IrF4*", "times": "1/2", "note": "Its lowest proposed path had no saddle. Any further barrier is the height of a pose on that path over the lowest one.", "rev-vdW-DF2": [0.87, 0.87, 3.6, 5.3, 6.5], "r²SCAN+rVV10": [1.01, 1.01, 2.0, 4.0, 5.4], "optB88-vdW": [0.76, 0.76, 4.7, 6.2, 7.3], "RPBE": [0.46, 0.53, 6.6, 7.6, 8.3], "log10_prefactor": 12.9}]}, "by_thermodynamics": {"about": "Each reactant's most favourable overall reaction by itself or with the film, whatever its rate, among the calculated solids and this network's gases, by rev-vdW-DF2's free energy at 300 °C.", "IrF6": "none", "N2H4": {"reaction": "N2H4(g) → 2 H2(g) + N2(g)", "electronic energy, and free energy at 200, 300 and 400 °C with each gas at 1 bar, in eV": {"rev-vdW-DF2": [-0.21, -1.88, -2.13, -2.38], "r²SCAN+rVV10": [-0.06, -1.73, -1.98, -2.23], "optB88-vdW": [-0.34, -2.0, -2.25, -2.51], "RPBE": [-0.4, -2.07, -2.32, -2.57]}, "agreement": "The functionals agree on the sign at 300 °C, where they differ by up to 0.34 eV, or 16% of its mean size."}}, "decomposition_in_the_gas": {"method": "Single points in Gaussian bases in our DFT code, on PBE0-D3(BJ) structures, for the single steps that a search with the learned potential OrbMol-v2 found likeliest. Saddles have transition-state theory's rates, and bonds that break without one a ceiling, from rejoining at every collision. The rates are for 10 Pa of the vapour in 100 Pa of N2, and are forward ones alone, so less is lost where the products rejoin. Surfaces, chains and routes of several steps aren't counted, and can be far faster. Against 5 measured rates of silanes' and aluminium alkyls' eliminations at high pressure, the rates were off by a mean factor of 18.1 in ωB97M-V, 19.8 in PBE0-D3(BJ) and 86.0 in r²SCAN-D4. As free-energy barriers, in ωB97M-V, 8 differences between them of over 0.2 eV (0.68 on average) were 29% off, and 100% had the right sign. So ωB97M-V missed our pass mark (tenfold, with differences under 50% off and 85% right in sign). No transition metal's rate was checked, nor the slowing at low pressure. These rates aren't in the simulation.", "IrF6": {"fastest_at_400_°C": "IrF6 → IrF5 + F", "log10 of a ceiling on the calculated channels' forward rate per second at 200, 300 and 400 °C": {"ωB97M-V": [-12.5, -7.4, -4.0], "PBE0-D3(BJ)": [-14.9, -9.2, -5.4], "r²SCAN-D4": [-21.1, -14.2, -9.4], "ωB97M(2)": [-13.8, -8.3, -4.7], "CCSD(T)": [-13.4, -8.0, -4.5]}}, "N2H4": {"fastest_at_400_°C": "N2H4 → 2 NH2", "doubts": ["The total lacks N2H4 → NHNH + H2, which has no rate but may be faster."], "log10 of a ceiling on the calculated channels' forward rate per second at 200, 300 and 400 °C": {"ωB97M-V": [-16.7, -11.6, -8.0], "PBE0-D3(BJ)": [-16.1, -11.1, -7.6], "r²SCAN-D4": [-13.5, -9.0, -5.9], "ωB97M(2)": [-16.8, -11.7, -8.1], "CCSD(T)": [-15.6, -10.7, -7.3]}}}}, "simulated_growth": {"about": "Simulated every 25 °C. Growth is the metal's atoms a nm² in the last cycle, and counts from 0.15. It's unlimited, as in chemical vapour deposition, if it's over 30 or if a dose of the precursor by itself still deposits over a quarter as much after 200 to 1,900 s of it, on the shared steps, which lack any traps or routes that this cycle's add. That deposit may then still be changing, by tenfold or more. What one reactant deposits otherwise is named at about that share, and etching is a net loss of the metal. Such rates assume an endless supply of gas. Self-limited growth needn't be saturated, since the cycle may clear the residues that stop a reactant by itself. A window is where growth is self-limited, the metal's share of the deposit is within 9 at.% of the film's, the precursor doesn't go on depositing with its residues, and no foreign solid is named. One is named only if it's favoured at the end of every dose (in unlimited growth, of the precursor's), among the elements and the incomplete set of compounds, nearly all binary, that were calculated. The face also has to hold over one atom a nm² of each of its foreign elements, even if only in whole ligands, so a solid may be favoured within a window too. Of several, the one that gains most for each of its atoms is named, though another may be more stable. All four functionals put every checked deposition from a halide, a carbonyl or RuO4 too far uphill, by about half of its enthalpy's mean size, so a lack of growth, or etching, may be false even where they agree.", "doubt": "In the model all sites are alike, and each fragment and top has the best place that was found, so on this face every site can act as the step's edge, and the terraces have no paths of their own. IrF4 leaves as fast as its vapour pressure in the model allows at 50 to 75 °C in r²SCAN+rVV10; 50 °C in optB88-vdW. That rate is an upper bound, and the pressure can be several powers of ten off, so any etching, onset or end of growth there is unsure. Whether rev-vdW-DF2 has a window rests on which adsorbates are assumed to crowd each other.", "rev-vdW-DF2": {"outcomes": {"50 to 100 °C": "self-limited growth", "125 to 150 °C": "no growth of Ir", "175 °C": "self-limited growth", "200 to 650 °C": "etching"}, "°C": [100, 150, 200, 250, 300, 350, 400], "Ir in a cycle": [0.68, 0.024, -45, -510, -2400, -7700, -18000], "Ir from the precursor alone": [0, 0, -47, -510, -2400, -7700, -18000]}, "r²SCAN+rVV10": {"outcomes": {"50 to 75 °C": "self-limited growth", "100 to 150 °C": "no growth of Ir", "175 to 250 °C": "etching", "275 °C": "no growth of Ir", "300 °C": "self-limited growth", "325 to 650 °C": "etching"}, "°C": [100, 150, 200, 250, 300, 350, 400], "Ir in a cycle": [-0.011, -0.13, -0.88, -1.1, 0.92, -0.4, -36000], "Ir from the precursor alone": [0, 0, 0, 0, 0, -2.2, -36000]}, "optB88-vdW": {"outcomes": {"50 to 75 °C": "self-limited growth", "100 °C": "no growth of Ir", "125 °C": "etching", "150 °C": "no growth of Ir", "175 to 650 °C": "etching"}, "°C": [100, 150, 200, 250, 300, 350, 400], "Ir in a cycle": [-0.088, -0.12, -4.8, -1200, -9300, -25000, -40000], "Ir from the precursor alone": [0, 0, -4.5, -1200, -9300, -25000, -40000]}, "RPBE": {"outcomes": {"50 to 650 °C": "etching"}, "°C": [100, 150, 200, 250, 300, 350, 400], "Ir in a cycle": [-440, -9000, -5400, -4700, -4500, -4500, -4400], "Ir from the precursor alone": [-450, -9000, -5400, -4700, -4500, -4500, -4400]}, "rev-vdW-DF2, if every adsorbate crowds every other": {"50 to 150 °C": "no growth of Ir", "175 to 650 °C": "etching"}, "rev-vdW-DF2, if a metal atom can join or leave the film with one halogen, as at a kink": {"50 to 100 °C": "self-limited growth", "125 to 650 °C": "etching"}}, "one_simulated_cycle": {"about": "Cycle 7 of rev-vdW-DF2's simulation at 100 °C, on each nm². Only the largest amounts are given.", "doses": [{"dose": "IrF6", "gases_given_off_less_taken_up": {"HF(g)": 18, "IrF6(g)": -12, "IrF4(g)": 11, "N2(g)": 5.8}, "left_after_its_purge": {"F*": 6.1, "IrF*": 1.7, "N*": 0.84, "NH*": 0.31, "NHNH*": 0.2}}, {"dose": "N2H4", "gases_given_off_less_taken_up": {"N2H4(g)": -12, "H2(g)": 11, "HF(g)": 7.8, "N2(g)": 5.7, "NHNH(g)": 0.68, "NH3(g)": 0.048}, "left_after_its_purge": {"NHNH*": 6.4, "H*": 5.6, "NH*": 0.29}}]}, "simulated_window_up_to_400_°C": {"rev-vdW-DF2": "50 to 100 and 175 °C", "r²SCAN+rVV10": "50 to 75 and 300 °C", "optB88-vdW": "50 to 75 °C", "RPBE": "none", "agreement": "The functionals disagree on whether there is one.", "rev-vdW-DF2, if every adsorbate crowds every other": "none", "rev-vdW-DF2, if a metal atom can join or leave the film with one halogen, as at a kink": "50 to 100 °C", "caveat": "Within rev-vdW-DF2's window, a long dose of the precursor by itself favours solid IrF3. It might go on decomposing on that solid, which the model can't show, so a real window may end far lower."}}